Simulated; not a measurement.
{"formula": "NH4BH4", "space_group": "Pma2", "property": "orbital make-up of the electronic states", "method": {"name": "r²SCAN+rVV10, with Löwdin's projections of the states", "program": "our DFT code", "known_error": "In our tests on 61 crystals, our DFT code and VASP agreed within 0.05 eV on a centre and 1 point on a share nine times in ten, but another choice of orbitals often changes a share by 10 to 60% of itself, and typically moves a centre by 0.1 eV, or by 0.3 for an early metal's d and 0.7 for a metal's p."}, "notes": ["Our DFT code projects the states on free atoms' orbitals, made orthogonal by Löwdin's method, and our own script averages over energy, so counts and shares are approximate.", "A shell's centre is the mean energy of the middle 80% of its filled states, over all its element's atoms, and its marks are the means around their 10% and 90% points. Its count includes its share of the bonds, so a formally empty shell has one too.", "What a shell has below the lowest energy that is counted, as in the 2s bands of N, O and F, is left out, so its count can be short.", "Energies are from the valence-band top, and states are counted down to −12 eV. A shell may have gaps between its marks, so its centre is a mean and needn't be a level. Weight in a distant band can pull a mark far out, and the centre too.", "The shares of the highest filled and the lowest empty state are means over any states that are degenerate with them. Those within 0.3 eV can differ, since a flatter band nearby can outweigh that state.", "The rest of the states lies in shells that aren't named, such as most elements' outer s, or in no orbital, as between the atoms.", "The remaining notes are on the crystal's structure and ground state.", "In a crystal of molecules, the gap in r²SCAN+rVV10 was typically 35 to 45% narrower than by G₀W₀ in our tests."], "structure": {"cell": {"a": 8.289, "b": 4.041, "c": 3.99}, "sites": [["N", "2a", 0, 0, 0], ["H", "2c", 0.25, 0.1774, 0.4932], ["H", "2c", 0.25, 0.4888, 0.878], ["H", "4d", 0.0776, 0.1332, 0.1487], ["H", "4d", 0.0659, 0.8407, 0.8515], ["H", "4d", 0.1301, 0.6041, 0.4595], ["B", "2c", 0.25, 0.4704, 0.572]], "relaxed_in": "r²SCAN+rVV10", "starting_structure": "a calculated one from the Materials Project"}, "values": {"filled_shells": {"N 2p": {"electrons_per_atom": 4.2, "centre_eV": -7.63, "lower_mark_eV": -8.1, "upper_mark_eV": -6.4}, "H 1s": {"electrons_per_atom": 0.7, "centre_eV": -4.04, "lower_mark_eV": -7.9, "upper_mark_eV": -0.4}, "B 2p": {"electrons_per_atom": 2.9, "centre_eV": -1.05, "lower_mark_eV": -1.8, "upper_mark_eV": -0.3}}, "shares_within_0.3_eV_of_the_valence_band_top_percent": {"H 1s": 51, "B 2p": 48, "N 2p": 1, "the rest": 1}, "shares_within_0.3_eV_of_the_conduction_band_bottom_percent": {"H 1s": 47, "B 2p": 13, "the rest": 39}, "shares_of_the_highest_filled_state_percent": {"H 1s": 52, "B 2p": 47, "the rest": 1}, "shares_of_the_lowest_empty_state_percent": {"H 1s": 47, "B 2p": 14, "the rest": 38}}, "ground_state": {"method": "r²SCAN+rVV10", "program": "our DFT code", "energy_above_hull_meV_per_atom": 67, "magnetic_order": "none"}, "run_times": {"this_property": ["Our DFT code, r²SCAN+rVV10 single point with density of states (20 atoms, 126 k-points, 1,372-point k-mesh for the density of states): 22 s on 16 vCPUs (Intel Xeon)."]}}